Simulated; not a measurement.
{"formula": "Na2SrPuS4", "space_group": "P2/m", "property": "magnetic ground state among collinear orders", "method": {"name": "r²SCAN", "program": "dft", "known_error": "On compounds of Ce, Yb and the actinides in our tests, it told rightly whether a magnet has a net moment or is an antiferromagnet in 29 of 41, and gave moments to 30 of 43 that have no magnetic order."}, "notes": ["The moments are spins alone, and a site's is that within a sphere whose radius is about 0.4 of its atom's shortest bond.", "A label such as S1 counts that element's sites, in the structure's order.", "The values with spin–orbit coupling rest on a further run, with no atom moved and the spins started along c. All the others leave it out. A small change in an actinide's spin doesn't show that the coupling matters little.", "A partly filled 5f shell has several states in r²SCAN, and a calculation can end in one that is up to 0.1 eV per atom above the lowest, with another gap and another ranking of the magnetic orders.", "The moments on plutonium are the spins alone, without the orbital moment, which opposes the spin and is usually as large or larger. The real moments on plutonium, and their order, may be quite different, or they may vanish. With five 5f electrons plutonium's real moment is about 1 μB at most, and with six it is zero, so a larger spin here doesn't mean a larger real moment.", "r²SCAN puts the filled 5f levels of plutonium too high and the empty ones too low, so the real gap may be much wider than r²SCAN's.", "With spin–orbit coupling a gap in r²SCAN is usually too narrow, so it needn't be nearer the real one than the gap without."], "caution": "Some of these results are doubtful; see the notes after them.", "structure": {"cell": {"a": 6.996, "b": 4.127, "c": 7.176, "beta": 109.68}, "sites": [["Na", "1a", 0, 0, 0], ["Na", "1f", 0, 0.5, 0.5], ["Sr", "1e", 0.5, 0.5, 0], ["Pu", "1g", 0.5, 0, 0.5], ["S", "2m", 0.2667, 0, 0.7272], ["S", "2n", 0.2712, 0.5, 0.2771]], "relaxed_in": "r²SCAN", "starting_structure": "a calculated one from the Alexandria database"}, "values": {"magnetic_order": "ferromagnetic", "kind_of_order_is_decided_in_this_method": false, "net_moment_μB_per_formula_unit": 4.0, "magnetisation_T": 0.24, "site_moments_μB": {"Pu": 4.05, "S1": -0.08, "S2": -0.07}, "with_spin_orbit": {"sizes_of_spin_moments_μB": {"Pu": 3.84}, "net_spin_moment_μB_per_formula_unit": 3.87}, "without_it_on_the_same_k_points": {"sizes_of_spin_moments_μB": {"Pu": 4.05}, "net_spin_moment_μB_per_formula_unit": 4.0}, "list_of_orders": [{"order": "parallel spins", "energy_meV_per_magnetic_atom": 0}, {"order": "spins opposed in none of the Pu–Pu pairs at 4.13 Å, all at 7.00 Å and none at 7.18 Å", "energy_meV_per_magnetic_atom": 0.0}, {"order": "spins opposed in none of the Pu–Pu pairs at 4.13 Å, none at 7.00 Å and all at 7.18 Å", "energy_meV_per_magnetic_atom": 0.4}, {"order": "spins opposed in none of the Pu–Pu pairs at 4.13 Å, all at 7.00 Å and all at 7.18 Å", "energy_meV_per_magnetic_atom": 0.9}, {"order": "spins opposed in all of the Pu–Pu pairs at 4.13 Å, none at 7.00 Å and all at 7.18 Å", "energy_meV_per_magnetic_atom": 2.3}]}, "ground_state": {"method": "r²SCAN", "program": "dft", "energy_above_hull_meV_per_atom": 37}, "notes_on_the_results": {"notes": ["By their coarse meshes of k-points, the list's energies can be several meV off.", "The magnetic order is undecided, since the lowest states are too close to rank with confidence. One of them has opposed spins and no net moment, and the values are for another.", "This is the lowest state found from eight collinear starts. The list's distances and energies, per Pu, are from rougher runs with fewer k-points, on the structure relaxed from parallel spins. With the full k-points, and relaxed only where that promised a gain, the best other state lies within 0.1 meV per Pu of it. In the rougher runs, an opposed order at +2.6 meV per Pu has a gap in r²SCAN that is 0.32 eV wider than parallel spins'. The list leaves out further states, from +2.6 up.", "A run with spin–orbit coupling can settle in several states, so it was started both afresh and from the saved density of a run without the coupling. The start from the density gives the values with the coupling, since it ended 15 meV per Pu atom below the fresh start, which had a gap of 0.64 eV. These starts can't rule out a still lower state. Each run that read the density was on the DFT code, and its time includes a repeat of the run that saved it."]}}